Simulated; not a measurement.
{"formula": "BaLaAgSe3", "space_group": "Cmcm", "property": "large polarons", "method": {"name": "r²SCAN+rVV10, by Fröhlich's model and Feynman's solution of it, from the band masses, the Born charges and the vibrations at Γ, with the response to a field in r²SCAN", "program": "dft", "known_error": "In our tests on six simple semiconductors and halides, the electrons' coupling lay within 20% of the value that follows from measurements in five (listed by Devreese, arXiv:cond-mat/0004497) and was half of it in CuCl (whose measured phonon we took from memory), and holes, edges of d or f bands and compounds of Pb, Bi or Po weren't tested."}, "notes": ["Spin–orbit coupling is left out. Where an edge is made of the levels of Se, other than s levels, it can change that carrier's mass severalfold, and the other values change with the mass.", "Masses are in electron masses, at the polar phonons' energy from each band edge, and α is the Fröhlich coupling. The model leaves out short-range forces, which can trap a carrier whatever its α.", "Here k is in the reciprocal vectors of the cell that is given.", "The remaining notes are on the crystal's structure and ground state.", "r²SCAN+rVV10 puts Cu's and Ag's filled d levels too high, so such a compound's gap is typically 0.6 to 1.1 eV too narrow, and can close."], "values": {"electron_frohlich_coupling": 2.0, "electron_polaron_binding_meV": 43, "electron_polaron_mass_m_e": 1.1, "hole_frohlich_coupling": 1.86, "hole_polaron_binding_meV": 40, "hole_polaron_mass_m_e": 0.94, "mean_longitudinal_polar_phonon_meV": 21}, "structure": {"cell": {"a": 4.375, "b": 14.167, "c": 11.079}, "sites": [["Ag", "4c", 0, 0.4714, 0.25], ["Ba", "4c", 0, 0.7497, 0.25], ["La", "4a", 0, 0, 0], ["Se", "4c", 0, 0.0813, 0.25], ["Se", "8f", 0, 0.3591, 0.0605]], "relaxed_in": "r²SCAN+rVV10", "starting_structure": "a calculated one from the Alexandria database"}, "ground_state": {"method": "r²SCAN+rVV10", "program": "dft", "energy_above_hull_meV_per_atom": 0, "magnetic_order": "none"}, "notes_on_the_results": {"notes": ["ε∞ is 6.40 and ε₀ is 14.5, and 1/ε∞ − 1/ε₀, as a mean over directions, is 0.0871. The longitudinal polar modes that screen most lie between 14 and 24 meV.", "Electrons, at the zone-boundary point k = (0, 1, 0): the conductivity mass is 0.77, and α uses ⟨√m⟩² = 0.79. Summed over the polar modes, α is 2.00, and with a mean phonon of 21 meV the length √(ħ/2mω) is 15.1 Å. The polaron is bound by 43.3 meV, and its mass is 1.1.", "Holes, at Γ: the conductivity mass is 0.61, and α uses ⟨√m⟩² = 0.68. Summed over the polar modes, α is 1.86, and with a mean phonon of 21 meV the length √(ħ/2mω) is 16.3 Å. The polaron is bound by 40.1 meV, and its mass is 0.94. With the band's anisotropy, the coupling is taken to add to the polaron's mass as α = 2.22 would in a round band. By direction and band, the masses run from about 0.25 to 1.3 or more, so one mass stands for them only roughly."]}, "run_times": {"this_property": ["r²SCAN+rVV10 finite-difference Γ-point phonons with their ground state (12 atoms, 40 k-points): 68 s on 16 vCPUs (AMD EPYC).", "r²SCAN DFPT permittivity and Born charges with their ground state (12 atoms, 40 k-points, further k-points of its own for the field's response): 41 s on 16 vCPUs (AMD EPYC).", "r²SCAN+rVV10 single point with band energies, 2 runs (12 atoms, 24 k-points, bands at 56 k-points): 12 to 13 s each on 16 vCPUs (AMD EPYC).", "Together these used 36 vCPU-minutes."]}}